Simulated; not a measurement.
{"formula": "Sr3Th2NpN6", "space_group": "C2/m", "property": "magnetic ground state among collinear orders", "method": {"name": "r²SCAN", "program": "dft", "known_error": "On compounds of Ce, Yb and the actinides in our tests, it told rightly whether a magnet has a net moment or is an antiferromagnet in 29 of 41, and gave moments to 30 of 43 that have no magnetic order."}, "notes": ["The moments are spins alone, and a site's is that within a sphere whose radius is about 0.4 of its atom's shortest bond.", "A label such as N1 counts that element's sites, in the structure's order.", "The values with spin–orbit coupling rest on a further run, with no atom moved and the spins started along c. All the others leave it out. A small change in an actinide's spin doesn't show that the coupling matters little.", "A partly filled 5f shell has several states in r²SCAN, and a calculation can end in one that is up to 0.1 eV per atom above the lowest, with another gap and another ranking of the magnetic orders.", "The moments on neptunium are the spins alone, without the orbital moment, which opposes the spin and is usually as large or larger. The real moments on neptunium, and their order, may be quite different, or they may vanish.", "r²SCAN puts the filled 5f levels of neptunium too high and the empty ones too low, so the real gap may be much wider than r²SCAN's.", "With spin–orbit coupling a gap in r²SCAN is usually too narrow, so it needn't be nearer the real one than the gap without."], "caution": "Some of these results are doubtful; see the notes after them.", "values": {"magnetic_order": "ferromagnetic", "kind_of_order_is_decided_in_this_method": false, "net_moment_μB_per_formula_unit": 3.0, "magnetisation_T": 0.16, "site_moments_μB": {"Np": 2.7, "N1": -0.03, "N2": -0.03}, "with_spin_orbit": {"sizes_of_spin_moments_μB": {"Np": 2.53}, "net_spin_moment_μB_per_formula_unit": 2.85}, "without_it_on_the_same_k_points": {"sizes_of_spin_moments_μB": {"Np": 2.68}, "net_spin_moment_μB_per_formula_unit": 3.0}, "list_of_orders": [{"order": "spins opposed in none of the Np–Np pairs at 6.38 Å, all at 6.41 Å and all at 7.40 Å", "energy_meV_per_magnetic_atom": -1.5}, {"order": "spins opposed in 2/3 of the Np–Np pairs at 6.38 Å, none at 6.41 Å and all at 7.40 Å", "energy_meV_per_magnetic_atom": -0.8}, {"order": "spins opposed in 2/3 of the Np–Np pairs at 6.38 Å, all at 6.41 Å and none at 7.40 Å", "energy_meV_per_magnetic_atom": -0.6}, {"order": "spins opposed in 1/3 of the Np–Np pairs at 6.38 Å, half at 6.41 Å and none at 7.40 Å", "energy_meV_per_magnetic_atom": -0.2}, {"order": "parallel spins", "energy_meV_per_magnetic_atom": 0}]}, "structure": {"cell": {"a": 6.382, "b": 11.055, "c": 6.413, "beta": 109.35}, "sites": [["Sr", "2a", 0, 0, 0], ["Sr", "4g", 0, 0.3354, 0], ["Th", "4h", 0, 0.1668, 0.5], ["Np", "2d", 0, 0.5, 0.5], ["N", "4i", 0.244, 0, 0.7081], ["N", "8j", 0.2321, 0.3373, 0.7081]], "relaxed_in": "r²SCAN", "starting_structure": "a calculated one from the Alexandria database"}, "ground_state": {"method": "r²SCAN", "program": "dft", "energy_above_hull_meV_per_atom": 9}, "notes_on_the_results": {"notes": ["By their coarse meshes of k-points, the list's energies can be several meV off.", "The magnetic order is undecided, since the lowest states are too close to rank with confidence. One of them has opposed spins and no net moment, and the values are for another.", "This is the lowest state found from eight collinear starts. The list's distances and energies, per Np, are from rougher runs with fewer k-points, on the structure relaxed from parallel spins. With the full k-points, and relaxed only where that promised a gain, the best other state lies 0.4 meV per Np higher. The gap depends on the order: in r²SCAN and on the same k-points, another state, with opposed spins and no net moment, has a gap that is 0.08 eV wider. In the rougher runs, an opposed order at 0.0 meV per Np has a gap in r²SCAN that is 0.15 eV wider than parallel spins'. The list leaves out further states, from 0.0 up."]}}